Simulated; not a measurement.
{"formula": "ZnMoN2", "space_group": "P6_3mc", "property": "spin–orbit splittings at the band edges", "method": {"name": "r²SCAN with spin–orbit coupling", "program": "dft", "known_error": "In our tests on 11 semiconductors with no atom heavier than tellurium, r²SCAN's split-off energies were typically 5% under the measured ones (in Carrier and Wei, arXiv:cond-mat/0403409), while its gaps are usually too narrow, and its spin splittings have had only one test against measurement (Sakano et al., arXiv:1205.3005)."}, "notes": ["The bands, and so the gap, were made self-consistent with spin–orbit coupling, with no atom moved.", "Coordinates of k are in the reciprocal axes of the conventional cell."], "caution": "Some of these results are doubtful; see the notes after them.", "values": {"r²SCAN_gap_without_the_coupling_eV": 0.07, "r²SCAN_gap_with_the_coupling_eV": 0.06, "valence_top_at": "Γ", "conduction_bottom_at": "near k = (0.16, 0.16, 0)", "valence_spin_splitting_meV": 0, "valence_spin_splitting_coefficient_α_eV_Å": 0.06, "conduction_spin_splitting_meV": 32}, "structure": {"cell": {"a": 2.915, "c": 11.409}, "sites": [["Zn", "2b", "1/3", "2/3", 0], ["Mo", "2b", "1/3", "2/3", 0.2294], ["N", "2b", "1/3", "2/3", 0.6125], ["N", "2b", "1/3", "2/3", 0.8355]], "relaxed_in": "r²SCAN", "starting_structure": "a calculated one from the Materials Project"}, "ground_state": {"method": "r²SCAN", "program": "dft", "energy_above_hull_meV_per_atom": 8, "magnetic_order": "none"}, "notes_on_the_results": {"notes": ["r²SCAN's gap with the coupling, 0.06 eV, is well under HSE06's with spin–orbit coupling, 0.54, which can make the spin splittings many times too large.", "Without the coupling, neither edge is a threefold level that lies clear of the other bands, so no split-off energy is given.", "Spins at the valence edge: the band's two branches lie within 1 meV of each other. Near Γ they part by 2αk, with a linear coefficient α of 0.06 eV Å across [0 0 1] and next to nothing along it. The spins circle round the point at right angles to k, in Rashba's pattern. Their component along any one axis makes up at most 50% of their squared length, with each direction of k weighted by its splitting squared.", "Spins at the conduction edge: the band's two branches lie 32 meV apart. The edge is a valley away from the k-points at which time reversal makes them meet, so it has no Rashba coefficient.", "The remaining notes are on the crystal's structure and ground state.", "In r²SCAN, a gap as narrow as this crystal's is often half the real one, or less."]}, "run_times": {"this_property": ["r²SCAN+SOC single point with band energies (8 atoms, 243 k-points, with a search for the band edges): 17 s on 16 vCPUs (AMD EPYC)."]}}